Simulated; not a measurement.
{"material": "amorphous Nb₆₄Ge₂₈Ta₈ oxide", "family": "optical oxide films and glasses", "design": {"base": "Nb", "second": "Ta", "second_percent": 8, "third": "Ge", "third_percent": 28, "fourth": null, "fourth_percent": 0}, "nominal_atomic_percent": {"Ge": 8.33, "Nb": 19.05, "O": 70.24, "Ta": 2.38}, "method": "One cell of this glass, which learned potentials quenched from the melt and DFT then relaxed. One cell's values scatter about the glass's. Springs kept the hot anions from pairing. So fast a quench leaves more disorder than a real glass has, and the composition may really crystallise or unmix. VASP then calculated the cells in r²SCAN+rVV10 at one k-point, without spin. A cell counts as relaxed if no force is over 0.15 eV/Å. A learned potential proposes how the ions follow a strain or a field, and directions in which it slides are pinned. That can leave one cell's modulus a fifth too high. The moduli are Voigt's averages, an upper bound. Neighbours are counted within 1.32 times the cation's usual distance to its three nearest anions, and their means are over the cations. The mean bond length averages each kind of bond's median. The formation energy is from the elements' crystals and molecules, whose runs had their own cutoff and k-meshes, with no correction. The electrons' responses are plain r²SCAN's. The spectrum is of independent electrons on a finer mesh, with the empty bands raised by HSE06's shift. Tauc's line is fitted where α is 30,000 to 200,000 per cm, and no gap is given where it ends well below the cells' lowest transitions. The index is at 633 nm, from ε∞ in a finite field, with that spectrum's dispersion.", "check_against_measurements": {"summary": "Against measurements on dense films and bulk glasses of oxides and oxynitrides, this method's mean error, and its root-mean-square error in a change, were: density 1% low and 5% (45 cases); Young's modulus 18% low and 21% (29 cases); index 1% high and 3% (34 cases); dielectric constant κ 3% low and 37% (76 cases); Tauc gap 13% low and 23% (31 cases, and 1 with no value). Over amorphous materials of all sorts, they were 1% high and 2% for 50 bond lengths, and 1% high and 13% for 53 coordination numbers. No formation energy or thermal conductivity was compared.", "properties": {"density": {"bar": "met", "least_change_taken_as_resolved": "12%"}, "Young's modulus": {"bar": "missed, with an error in a change of 21% (23% among films), against a bar of 11% and 64% for predicting no change", "least_change_taken_as_resolved": "26%"}, "refractive index": {"bar": "missed, with an error in a change of 4.1% among films, against a bar of 3.5% and 19% for predicting no change", "least_change_taken_as_resolved": "7%"}, "dielectric constant κ": {"bar": "missed, with an error in a change of 37% (45% among films), against a bar of 15% and 90% for predicting no change", "least_change_taken_as_resolved": "57%"}, "Tauc gap": {"bar": "missed, with an error in a change of 23%, against a bar of 9% and 39% for predicting no change", "least_change_taken_as_resolved": "26%"}, "mean bond length": {"bar": "missed, with an error in a change of 2.7% among films, against a bar of 2% and 22% for predicting no change", "least_change_taken_as_resolved": "4%"}, "mean coordination number": {"bar": "missed, with an error in a change of 13% (15% among films), against a bar of 10% and 69% for predicting no change", "least_change_taken_as_resolved": "17%"}}}, "atoms_in_the_cell": {"Ge": 9, "Nb": 20, "O": 73, "Ta": 2}, "density_g_per_cm3": 4.1, "youngs_modulus_gpa": 57.401, "mean_coordination": 5.161, "mean_bond_length_angstrom": 1.9, "formation_energy_ev_per_atom": -2.544, "static_dielectric_constant": 16.355, "refractive_index": 1.97, "tauc_gap_ev": 4.219, "bulk_modulus_gpa": 36.521, "shear_modulus_gpa": 23.182, "electronic_dielectric_constant": 3.702, "hse06_gap_between_levels_at_gamma_ev": 4.269, "failures": [], "structure_from_the_learned_potential": {"cubic_cell_side_angstrom": 11.849, "positions_angstrom": {"Ge": [[4.413, 7.043, 6.09], [5.928, 9.202, 10.302], [10.924, 6.899, 5.054], [10.658, 0.105, 4.069], [1.676, 0.468, 4.615], [2.256, 1.266, 1.355], [11.368, 11.602, 0.702], [8.751, 2.397, 3.455], [4.038, 3.224, 9.537]], "Nb": [[9.934, 2.613, 0.342], [11.387, 4.139, 3.075], [5.237, 9.479, 4.035], [9.274, 7.346, 7.711], [9.647, 6.064, 0.809], [8.093, 10.523, 8.026], [4.114, 10.55, 0.773], [1.99, 7.507, 1.58], [5.903, 4.082, 4.717], [7.156, 2.024, 9.578], [4.245, 6.221, 11.019], [2.804, 4.617, 4.057], [4.54, 10.852, 7.312], [8.723, 9.543, 4.869], [2.67, 9.268, 9.48], [1.842, 8.765, 4.809], [1.29, 4.25, 11.736], [0.013, 7.217, 10.211], [6.307, 5.244, 8.155], [10.664, 9.213, 2.433]], "O": [[5.562, 7.717, 11.121], [5.343, 2.201, 10.177], [8.94, 9.69, 2.726], [9.052, 0.738, 3.969], [10.622, 10.262, 4.533], [8.836, 10.874, 6.287], [4.734, 9.56, 9.049], [0.324, 5.058, 1.288], [10.261, 0.761, 11.689], [2.726, 6.063, 0.448], [6.578, 5.488, 3.417], [2.749, 10.374, 7.919], [2.885, 10.28, 10.958], [2.398, 6.178, 3.116], [6.638, 4.839, 6.273], [4.415, 10.584, 5.466], [3.261, 4.344, 10.628], [10.906, 6.953, 8.577], [5.024, 2.71, 5.669], [9.917, 6.236, 6.306], [2.532, 3.84, 5.91], [5.157, 5.716, 0.87], [1.332, 3.55, 3.489], [3.25, 8.791, 1.175], [2.28, 2.928, 0.92], [5.553, 8.057, 5.281], [7.901, 6.698, 0.914], [0.851, 8.813, 9.484], [3.387, 8.621, 3.793], [4.293, 3.827, 3.381], [7.463, 9.564, 9.671], [4.314, 5.574, 5.151], [10.248, 7.057, 11.095], [0.847, 8.535, 3.015], [2.901, 7.897, 6.266], [0.034, 1.049, 4.85], [0.345, 7.921, 5.67], [5.121, 6.635, 7.636], [4.697, 3.841, 7.993], [11.734, 5.609, 4.251], [11.29, 11.47, 2.487], [11.024, 9.904, 0.607], [3.722, 0.526, 0.719], [2.32, 0.809, 3.045], [1.128, 0.311, 0.412], [4.703, 0.765, 7.58], [8.25, 2.267, 10.957], [5.546, 5.277, 9.938], [7.259, 2.929, 4.143], [9.601, 4.432, 11.661], [7.861, 6.368, 8.483], [2.608, 1.08, 5.915], [4.696, 10.638, 2.54], [3.239, 7.442, 9.93], [9.798, 5.102, 2.407], [11.828, 3.139, 11.203], [5.65, 10.396, 11.617], [5.833, 8.222, 2.542], [10.12, 3.231, 4.174], [10.543, 7.537, 1.71], [9.882, 7.954, 4.136], [6.413, 10.318, 7.298], [2.797, 2.371, 8.622], [11.126, 2.6, 1.802], [0.855, 7.798, 0.198], [1.6, 10.589, 4.957], [9.48, 9.173, 8.268], [8.312, 8.293, 6.185], [8.574, 2.461, 1.722], [7.905, 0.429, 8.772], [0.875, 5.612, 10.313], [6.986, 10.109, 4.35], [7.375, 3.501, 8.552]], "Ta": [[3.491, 2.505, 6.799], [6.346, 6.569, 1.963]]}}, "structure_relaxed_by_dft": {"cubic_cell_side_angstrom": 11.785, "positions_angstrom": {"Ge": [[4.472, 7.002, 6.048], [5.989, 8.892, 9.882], [10.713, 6.873, 5.228], [10.63, 0.112, 3.926], [1.69, 0.46, 4.548], [2.354, 1.168, 1.292], [11.373, 11.473, 0.632], [8.593, 2.303, 3.382], [4.128, 3.444, 9.539]], "Nb": [[9.834, 2.536, 0.356], [11.185, 4.073, 3.187], [5.215, 9.461, 3.887], [9.122, 7.62, 8.021], [9.703, 5.929, 0.902], [8.158, 10.546, 7.734], [4.33, 10.444, 0.497], [2.229, 7.609, 1.768], [5.805, 3.975, 4.673], [7.084, 1.962, 9.548], [4.135, 6.176, 11.013], [2.716, 4.591, 4.126], [4.501, 10.807, 7.124], [8.676, 9.587, 4.798], [2.665, 9.233, 9.316], [1.818, 8.705, 4.778], [1.222, 4.209, 11.777], [0.081, 7.381, 10.495], [6.35, 5.178, 8.038], [10.644, 9.122, 2.397]], "O": [[5.622, 7.469, 10.81], [5.3, 2.216, 10.147], [8.902, 9.589, 2.679], [8.991, 0.606, 3.674], [10.583, 10.206, 4.453], [8.823, 11.104, 6.07], [4.697, 9.348, 8.755], [0.123, 4.972, 1.371], [10.235, 0.708, 11.619], [2.695, 6.076, 0.667], [6.612, 5.305, 3.382], [2.696, 10.292, 7.746], [3.008, 10.292, 10.74], [2.254, 6.251, 3.327], [6.65, 4.793, 6.221], [4.31, 10.558, 5.257], [3.09, 4.387, 10.668], [10.649, 7.186, 8.906], [4.936, 2.658, 5.647], [9.742, 6.494, 6.614], [2.486, 3.87, 5.931], [5.14, 5.673, 0.86], [1.245, 3.567, 3.509], [3.526, 8.706, 0.931], [2.246, 2.867, 0.976], [5.531, 8.068, 5.201], [7.947, 6.59, 0.927], [0.84, 8.853, 9.476], [3.293, 8.597, 3.517], [4.184, 3.799, 3.372], [7.534, 8.977, 9.107], [4.346, 5.528, 5.118], [10.23, 7.174, 11.315], [0.846, 8.578, 3.003], [2.939, 7.859, 6.146], [0.044, 1.077, 4.713], [0.314, 7.893, 5.596], [5.128, 6.613, 7.616], [4.717, 3.801, 7.854], [11.418, 5.467, 4.501], [11.37, 11.341, 2.416], [10.929, 9.779, 0.549], [3.834, 0.479, 0.616], [2.432, 0.716, 2.995], [1.216, 0.214, 0.338], [4.573, 0.779, 7.531], [8.211, 2.186, 10.913], [5.271, 5.017, 9.867], [7.093, 2.719, 4.13], [9.584, 4.378, 11.609], [7.763, 6.308, 8.558], [2.518, 1.113, 5.895], [4.904, 10.516, 2.291], [3.131, 7.395, 9.935], [9.602, 5.016, 2.552], [11.77, 3.073, 11.18], [5.81, 10.178, 11.168], [5.86, 8.07, 2.556], [9.927, 3.081, 4.228], [10.557, 7.371, 1.951], [9.654, 7.901, 4.285], [6.34, 10.441, 7.15], [2.813, 2.523, 8.684], [10.95, 2.503, 1.878], [0.982, 7.917, 0.395], [1.566, 10.525, 4.931], [9.682, 9.526, 8.227], [8.225, 8.657, 6.397], [8.395, 2.489, 1.662], [7.779, 0.353, 8.742], [0.775, 5.692, 10.473], [6.932, 10.114, 4.252], [7.334, 3.454, 8.545]], "Ta": [[3.431, 2.486, 6.868], [6.394, 6.432, 1.959]]}}, "run_times": ["melt and quench on the learned potential PET-MAD-S 1.6 (with VASP's single points, to correct its pressure), 6 runs (101 to 104 atoms): 5,545 to 14,812 s each on 4 vCPUs (AMD EPYC, Intel Xeon).", "r²SCAN+rVV10 relaxation in VASP, 6 runs (101 to 104 atoms): 1,491 to 3,168 s each on 16 vCPUs (AMD EPYC, Intel Xeon).", "r²SCAN response to a field in VASP, 4 runs (101 to 104 atoms): 1,711 to 5,230 s each on 16 vCPUs (AMD EPYC, Intel Xeon).", "r²SCAN+rVV10 force constants in VASP, 4 runs (101 to 104 atoms): 1,587 to 2,205 s each on 16 vCPUs (AMD EPYC, Intel Xeon).", "r²SCAN+rVV10 elastic constants in VASP, 5 runs (101 to 104 atoms): 2,688 to 3,947 s each on 16 vCPUs (AMD EPYC, Intel Xeon).", "HSE06 levels in VASP, 4 runs (101 to 104 atoms): 321 to 429 s each on 16 vCPUs (AMD EPYC).", "r²SCAN optical spectrum in VASP, 4 runs (101 to 104 atoms): 1,125 to 1,448 s each on 16 vCPUs (AMD EPYC, Intel Xeon).", "r²SCAN response to a field in VASP (again, by damped steps, as the Born charges had missed their sum rule), 2 runs (101 to 104 atoms): 4,523 to 7,034 s each on 16 vCPUs (AMD EPYC, Intel Xeon).", "r²SCAN+rVV10 elastic constants in VASP, with no result: 2,389 s on 16 vCPUs (AMD EPYC)."]}